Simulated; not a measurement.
{"formula": "BaSrAg2", "space_group": "Fm-3m", "property": "orbital make-up of the electronic states", "method": {"name": "r²SCAN, with Löwdin's projections of the states", "program": "our DFT code", "known_error": "In our tests on 61 crystals, our DFT code and VASP agreed within 0.05 eV on a centre and 1 point on a share nine times in ten, but another choice of orbitals often changes a share by 10 to 60% of itself, and typically moves a centre by 0.1 eV, or by 0.3 for an early metal's d and 0.7 for a metal's p."}, "notes": ["Our DFT code projects the states on free atoms' orbitals, made orthogonal by Löwdin's method, and our own script averages over energy, so counts and shares are approximate.", "A shell's centre is the mean energy of the middle 80% of its filled states, over all its element's atoms, and its marks are the means around their 10% and 90% points. Its count includes its share of the bonds, so a formally empty shell has one too.", "Energies are from the Fermi level, and states are counted down to −12 eV, or −17 for Ba 5p. A shell may have gaps between its marks, so its centre is a mean and needn't be a level. Weight in a distant band can pull a mark far out, and the centre too.", "Densities of states are of both spins, and are converged to about 5%, except beside narrow peaks and in dips. Those at the Fermi level are averaged over about 0.1 eV, so beside a steep edge they take in its tail.", "The rest of the states lies in shells that aren't named, such as most elements' outer s, or in no orbital, as between the atoms. Most metals' empty p shells aren't projected on, so their neighbours' counts and shares take in part of that weight.", "The empty d shells of Ba and Sr are projected on for the shares, and not for the counts.", "The d shells of Ba and Sr are wide enough to take in part of the neighbours' states, so their weight at the Fermi level can be too high.", "These states are calculated without spin–orbit coupling, which would split Ba 5p."], "structure": {"cell": {"a": 7.994}, "sites": [["Ba", "4a", 0, 0, 0], ["Sr", "4b", 0.5, 0.5, 0.5], ["Ag", "8c", 0.25, 0.25, 0.25]], "relaxed_in": "r²SCAN", "starting_structure": "a calculated one from the Alexandria database"}, "values": {"filled_shells": {"Ba 5p": {"electrons_per_atom": 6.0, "centre_eV": -14.11, "lower_mark_eV": -14.2, "upper_mark_eV": -14.1}, "Ag 4d": {"electrons_per_atom": 9.9, "centre_eV": -4.86, "lower_mark_eV": -5.0, "upper_mark_eV": -4.7}}, "states_at_the_fermi_level_per_eV_per_atom": 0.79, "mean_states_per_eV_per_atom_in_ranges_from_the_fermi_level": {"−1.5 to 0 eV": 0.34, "−0.3 to 0 eV": 0.77, "0 to 0.3 eV": 0.74, "0 to 1.5 eV": 0.75}, "shares_at_the_fermi_level_percent": {"Ba 5d": 44, "Sr 4d": 25, "Ag 4d": 2, "the rest": 29}, "states_at_the_fermi_level_per_eV_per_atom_of_its_element": {"Ba 5d": 1.37, "Sr 4d": 0.78, "Ag 4d": 0.032}}, "ground_state": {"method": "r²SCAN", "program": "our DFT code", "energy_above_hull_meV_per_atom": 54, "magnetic_order": "none"}, "notes_on_the_results": {"notes": ["Within 1.5 eV of the Fermi level the density of states, per eV and atom and averaged over about 0.1 eV, is highest (1.43) at the upper end of that range. Within 1.5 eV of the Fermi level it is lowest (0.12) at −1.45 eV.", "The remaining notes are on the crystal's structure and ground state.", "Another structure of this formula, one from Alexandria in space group Amm2, lies 45 meV per atom below the crystal."]}, "run_times": {"this_property": ["Our DFT code, r²SCAN single point with density of states, 2 runs (4 atoms, 8×8×8 k-mesh, 14×14×14 k-mesh for the density of states): 20 to 21 s each on 4 vCPUs (Intel Xeon).", "Of these, the runs added for the analysis of the shells (methods run: r²SCAN) used 80 vCPU-seconds.", "Of these, the runs added for the analysis of the Fermi level (methods run: r²SCAN) used 84 vCPU-seconds.", "A calculation may also rest on runs that weren't added for it."]}}